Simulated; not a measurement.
{"title": "Selective deposition: the packing of a layer of aniline on hydroxylated monoclinic ZrO₂(-111), with 4.5 bridging OH per nm²", "series": [{"series": "Selective deposition: a layer of aniline on each surface", "what_changes": "the surface"}, {"series": "Selective deposition: a layer of each inhibitor on hydroxylated monoclinic ZrO₂(-111), with 4.5 bridging OH per nm²", "what_changes": "the inhibitor"}], "layer": "a layer of C₆H₆N from aniline, held by N–Zr bonds, in place of some of the face's OH", "equation": "aniline + OH* → C₆H₆N* + H₂O", "notation": "A star marks what is bound to the surface.", "method": {"slab": "The slab was cut from the bulk crystal, with 3 trilayers, of which the lowest is held. Water was split on it, at places that were sought with the learned potential PET-MAD and ranked in r²SCAN+rVV10. Its back has the same ending, which is held too. For this record DFT relaxed all but the 45 held atoms of the slab's 126 (Zr₃₆H₁₂O₇₈), in a periodic cell of 11.97 by 12.18 Å at 114° (1.33 nm²) that is 30 Å high.", "dft": "Plane-wave PAW DFT, with a cutoff of 540 eV (around which the plane waves fade out), the Γ point alone, Gaussian smearing of 0.01 eV and a dipole correction. Each gas is one molecule in a box, at the same cutoff. Structures were converged on r²SCAN+rVV10's own forces, nearly always to 0.04 eV/Å, and to 0.1 unless a doubt says otherwise, by our optimiser, in which a learned potential only chooses the next point. Each energy is then a single point with a search for lower electronic states, magnetic ones included. The values in HSE06-D3(BJ), optB88-vdW, rev-vdW-DF2 and ωB97M-V are such single points on r²SCAN+rVV10's structures, and not those methods' own minima or saddles.", "form": "Its form is the product of a first reaction on the clean face: condensation of its N–H with the face's O–H group. Our rule on r²SCAN+rVV10's rates picked it as the likeliest to last, of the forms that were calculated.", "search": "Molecules were added one at a time, from 333 starts in all, which the potential PET-MAD (PET-MAD-S 1.6, learned from r²SCAN without spin), with D3(BJ) added, relaxed and ranked. In that search each took the lowest site that was left, and the earlier ones kept theirs, though DFT may have preferred other sites at each coverage. The best were also annealed from 450 K with a second learned potential. At each listed coverage DFT took a few steps from the best few of each search, and relaxed the lowest. A lower packing may exist."}, "known_errors": ["This method's transition states missed our check against measurements: r²SCAN+rVV10 put 18 of 19, mostly of small molecules on silicon and metals, lower against the gas than experiments do, and was off by 0.38 eV on average (76% of their mean size, or 3.7 decades in a rate at 250 °C), and rev-vdW-DF2 by 0.30 eV (59%). A second check judged r²SCAN+rVV10's mean errors by pass marks that we fixed beforehand. Its measurements are mostly of small molecules, and its desorptions mostly of weakly bound ones, near 200 K. The 55 free-energy barriers to desorption from metals were 22% off, mostly too high, which passes, but is no better than guessing one value for all (rev-vdW-DF2 was 30% off, mostly too low, and misses). Without Au and Ag r²SCAN+rVV10's error is 32%, which would miss. The 31 on bare oxides and graphite were 18% off, which passes (rev-vdW-DF2 was 29% off, and misses). The 20 prefactors of desorption were 1.5 decades off, mostly too high, which only just passes, but is no better than guessing one value for all. The 16 free-energy barriers to a first reaction on metals were 26% off, mostly too low, which misses (rev-vdW-DF2 was 26% off, mostly too low, and misses). The 14 free-energy barriers to a layer's decomposition on metals were 51% off, mostly too high, which misses, and is no better than guessing one value for all (rev-vdW-DF2 was 50% off, and misses). The worst was four times too high, in a perfect layer that left its fragments no free site, and 3 more layers gave no value. The 10 chances that a precursor reacts at a collision were 4.2 decades off, too high in 8, which misses, and is no better than guessing one value for all (rev-vdW-DF2 was 4.0 decades off, too high in 8, and misses). About half of those references are our estimates from the dose that saturates a face, whereas the calculation is for its best site. The 12 chances that H₂ or CH₄ reacts at a collision with a metal were 1.6 decades off, too high in 12, which passes (rev-vdW-DF2 was 1.0 decades off, too high in 10, and passes). The 43 full layers' densities were 27% off, which misses. On metals the outcome was right for 42 of 43 molecules that react on heating, and 18 of 27 that leave whole, which misses. Another 5 of its slowest cases hadn't ended. No rate was checked for a precursor of Mo, Ru or Hf, on a native oxide, or for any precursor on a layer.", "Of 30 random early layers that were searched again, twice as hard and from another seed, 28 (nine on conductors) were compared in r²SCAN+rVV10, as the other two had since been given another form. The full layer's count changed in 10 (36%), by one molecule in seven and by two in three, so its density is rough. At the same coverage the mean energy of adding moved by 0.05 eV on average (4% of its mean size), either way. The first molecule's moved by over 0.1 eV in five, and by 0.69 eV (32%) at most.", "Every OH bridges two Zr, whereas half of those on the like face of HfO₂ are terminal, so the two differ in their sites as well as their cation.", "Every molecule takes one form, that of the first on the clean face, and counts only if it lies about as close to the face as that. Later reactions, such as further bonds to the face or cross-links, are left out, as are the barriers to adding each molecule. The cell holds a whole number of molecules, so the density comes in steps of 0.75 per nm². A real layer has disorder and gaps that so small a cell can't show.", "Energies are electronic ones, extrapolated to no smearing, with no zero-point, thermal or entropy terms and no spin–orbit coupling. They hold for this slab and coverage, and the slab's size wasn't varied for this case.", "These are calculated steps on ideal slabs, and no forecast of whether or where a film grows, even where the methods agree. A rule that we built on such steps called 22 of 50 published cases of selective deposition rightly (44%), where always saying “no selectivity” gets 25."], "coverages": {"about": "An energy of adding is the equation's, for each molecule that was added since the row before, and is negative where that is favourable. Heights are those of each molecule's top atom above the clean face's four highest heavy atoms. The hidden share and the widest opening (a circle's diameter) are of the molecules' van der Waals spheres, seen from straight above. The spacing is the mean distance to the nearest molecule's foot. Charges are Bader's, for each molecule's largest fragment. All but the energies are r²SCAN+rVV10's.", "in_order": [{"molecules": 0, "per_nm2": 0.0, "protons_on_the_face": {"O–H": 6}, "dipole_e_Å": -0.01, "levels_from_the_vacuum_eV": {"highest_filled": -6.53, "lowest_empty": -2.09}}, {"molecules": 1, "per_nm2": 0.8, "energy_of_adding_eV": {"r²SCAN+rVV10": 0.06, "rev-vdW-DF2": 0.13, "optB88-vdW": 0.01, "HSE06-D3(BJ)": -0.19, "ωB97M-V": -0.02}, "bonds_to_the_face": {"N–Zr": {"for_each_molecule": 1.0, "mean_Å": 2.17}, "C–Zr": {"for_each_molecule": 1.0, "mean_Å": 2.82}}, "heights_Å": [3.3], "spacing_Å": 12.0, "hidden_share": 0.26, "widest_opening_Å": 7.8, "charge_e": -0.63, "protons_on_the_face": {"O–H": 5}, "dipole_e_Å": 0.0, "levels_from_the_vacuum_eV": {"highest_filled": -5.14, "lowest_empty": -2.14}}, {"molecules": 2, "per_nm2": 1.5, "bonds_to_the_face": {"N–Zr": {"for_each_molecule": 1.0, "mean_Å": 2.17}, "C–Zr": {"for_each_molecule": 0.5, "mean_Å": 2.83}}, "heights_Å": [3.3, 3.6], "spacing_Å": 6.7, "hidden_share": 0.51, "widest_opening_Å": 6.1, "charge_e": -0.64, "protons_on_the_face": {"O–H": 4}, "dipole_e_Å": -0.08, "levels_from_the_vacuum_eV": {"highest_filled": -5.18, "lowest_empty": -2.24}}, {"molecules": 3, "per_nm2": 2.3, "is": "the full layer", "bonds_to_the_face": {"N–Zr": {"for_each_molecule": 1.0, "mean_Å": 2.18}, "C–Zr": {"for_each_molecule": 0.3, "mean_Å": 2.8}}, "heights_Å": [3.3, 3.5, 3.5], "spacing_Å": 6.0, "hidden_share": 0.75, "widest_opening_Å": 3.0, "charge_e": -0.63, "protons_on_the_face": {"O–H": 3}, "dipole_e_Å": -0.13, "levels_from_the_vacuum_eV": {"highest_filled": -5.12, "lowest_empty": -2.28}}, {"molecules": 4, "per_nm2": 3.0, "is": "one more than the full layer", "bonds_to_the_face": {"N–Zr": {"for_each_molecule": 1.2, "mean_Å": 2.22}, "C–Zr": {"for_each_molecule": 0.5, "mean_Å": 2.84}}, "hydrogen_bonds": {"its N–H to the face's O": {"for_each_molecule": 0.2, "mean_Å": 2.24}}, "heights_Å": [3.6, 3.7, 4.1, 4.4], "spacing_Å": 4.2, "hidden_share": 0.84, "widest_opening_Å": 3.0, "charge_e": -0.63, "protons_on_the_face": {"O–H": 2}, "dipole_e_Å": -0.08, "levels_from_the_vacuum_eV": {"highest_filled": -4.97, "lowest_empty": -2.21}}]}, "full_layer": {"criterion": "By our own criterion the layer is full once further molecules would each gain over 0.5 eV less than the first, on average. That is the least limit that we use.", "molecules": 3, "per_nm2": 2.3, "count_by_each_method_among_the_listed_coverages": {"r²SCAN+rVV10": 3, "rev-vdW-DF2": 4, "optB88-vdW": 4, "HSE06-D3(BJ)": 3, "ωB97M-V": 4}}, "values": [{"quantity": "the energy of adding the first molecule", "eV": {"r²SCAN+rVV10": 0.06, "rev-vdW-DF2": 0.13, "optB88-vdW": 0.01, "HSE06-D3(BJ)": -0.19, "ωB97M-V": -0.02}, "agreement": "The slab's 5 methods with dispersion disagree on the sign, and span 0.32 eV, or 533% of r²SCAN+rVV10's value."}, {"quantity": "the mean energy of adding a molecule, up to the full layer", "eV": {"r²SCAN+rVV10": 0.01, "rev-vdW-DF2": 0.07, "optB88-vdW": -0.07, "HSE06-D3(BJ)": -0.26, "ωB97M-V": -0.07}, "agreement": "The slab's 5 methods with dispersion disagree on the sign, and span 0.33 eV."}], "structure": {"about": "The full layer as r²SCAN+rVV10 relaxed it, in Å, without the hydrogens on carbon. The vacuum lies along +z.", "cell_in_the_plane": [[11.97, 0.0], [-4.98, 11.11]], "molecules": ["N 2.01 6.04 16.54; C 1.13 6.80 17.26; C 1.54 7.91 18.03; C 0.62 8.71 18.70; C -0.75 8.45 18.63; C -1.17 7.34 17.91; C -0.26 6.53 17.24; H 2.95 6.13 16.91", "N -3.69 9.73 16.50; C -4.87 9.79 17.22; C -5.75 10.89 17.08; C -6.97 10.93 17.76; C -7.34 9.89 18.60; C -6.48 8.81 18.76; C -5.27 8.75 18.09; H -3.03 9.10 16.93", "N 7.76 2.65 16.50; C 6.87 3.36 17.26; C 5.48 3.09 17.19; C 4.56 3.85 17.91; C 4.98 4.90 18.72; C 6.35 5.14 18.84; C 7.28 4.39 18.13; H 8.70 2.73 16.87"], "atoms_of_the_face_that_they_are_bonded_to": "Zr 7.70 2.07 14.38; Zr -3.59 9.48 14.36; Zr 2.06 5.77 14.37; Zr 5.22 10.71 14.47"}, "run_times": ["search for a layer's packing with the learned potential PET-MAD and D3(BJ), 7 runs (139 to 217 atoms): 6 to 883 s each on 32 vCPUs (AMD EPYC, Intel Xeon).", "r²SCAN+rVV10 relaxation, with the learned potential PET-MAD choosing the steps, 4 runs (126 to 159 atoms): 24 to 229 s each on 16 vCPUs (AMD EPYC).", "r²SCAN+rVV10 single point, with a search for lower electronic states, 10 runs (126 to 192 atoms): 88 to 359 s each on 16 vCPUs (AMD EPYC).", "anneals by molecular dynamics, and relaxations with a learned potential, and not DFT, 6 runs (137 to 192 atoms): 132 to 177 s each on one shared H100.", "r²SCAN+rVV10 start of a relaxation, with the learned potential PET-MAD choosing the steps, 30 runs (137 to 192 atoms): 59 to 131 s each on 16 vCPUs (AMD EPYC).", "r²SCAN+rVV10 relaxation of a molecule in the DFT code, with the learned potential PET-MAD choosing the steps, 2 runs (3 to 14 atoms): 20 to 22 s each on 8 vCPUs (AMD EPYC).", "r²SCAN+rVV10 single point of a molecule in the DFT code, with a search for lower electronic states, 2 runs (3 to 14 atoms): 20 to 36 s each on 8 vCPUs (AMD EPYC).", "search for a layer's weakest molecule with the learned potential PET-MAD and D3(BJ), 2 runs (165 to 178 atoms): 82 to 101 s each on 16 vCPUs (AMD EPYC, Intel Xeon).", "rev-vdW-DF2 single point, with a search for lower electronic states, 6 runs (126 to 170 atoms): 48 to 86 s each on 16 vCPUs (AMD EPYC).", "optB88-vdW single point, with a search for lower electronic states, 6 runs (126 to 170 atoms): 42 to 92 s each on 16 vCPUs (AMD EPYC).", "HSE06-D3(BJ) single point, with a search for lower electronic states, 6 runs (126 to 170 atoms): 17 to 22 s each on one H200.", "ωB97M-V single point, with a search for lower electronic states, 6 runs (126 to 170 atoms): 41 to 49 s each on one H200.", "rev-vdW-DF2 single point of a molecule in the DFT code, with a search for lower electronic states, 2 runs (3 to 14 atoms): 19 to 22 s each on 8 vCPUs (AMD EPYC).", "optB88-vdW single point of a molecule in the DFT code, with a search for lower electronic states, 2 runs (3 to 14 atoms): 20 to 23 s each on 8 vCPUs (AMD EPYC).", "HSE06-D3(BJ) single point of a molecule in the DFT code, with a search for lower electronic states, 2 runs (3 to 14 atoms): 25 to 27 s each on 8 vCPUs (AMD EPYC).", "ωB97M-V single point of a molecule in the DFT code, with a search for lower electronic states, 2 runs (3 to 14 atoms): 63 to 68 s each on 8 vCPUs (AMD EPYC)."]}